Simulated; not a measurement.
{"formula": "Mn2VAl", "space_group": "Fm-3m", "property": "relaxed structure and ground state", "method": {"name": "B3LYP", "program": "dft", "in_general": "The crystal is relaxed with density functional theory in a plane-wave PAW code, using B3LYP, a hybrid functional that was fitted to molecules, with a fifth of exact exchange, with spin. DFT starts from a learned potential's guess (PET-MAD or PET-OMat) where that lies near the starting structure, and from the starting structure too where the guess goes far. A few collinear magnetic orders are tried wherever a moment survives, and the relaxation keeps the starting symmetry unless such an order lowers it. All this is at 0 K, for perfectly ordered crystals, without zero-point energy, spin–orbit coupling, a Hubbard U or long-range dispersion forces. Here r²SCAN relaxes each crystal first and searches its magnetic orders. B3LYP then relaxes it again on a coarser k-mesh, and its energy is corrected to the usual mesh by the change that r²SCAN shows between the two. In HSE06, where we tested it, that leaves an error of about 2 meV per atom in an insulator, and up to 20 in a metal. Where both functionals give a crystal no moments and a gap of over 0.15 eV, and r²SCAN shows that the coarser mesh displaces its structure, that is corrected in the same way.", "caveats": ["In a magnetic alloy or element, B3LYP has several states of the d orbitals, and one of lower symmetry may lie below this one. In our tests in HSE06 one did in four of eight such metals, by 0.04 to 0.21 eV per atom."]}, "notes": ["In a magnetic alloy or element, B3LYP has several states of the d orbitals, and one of lower symmetry may lie below this one. In our tests in HSE06 one did in four of eight such metals, by 0.04 to 0.21 eV per atom.", "B3LYP began from r²SCAN's result, and ran on a coarser k-mesh. Its energy is corrected to the usual mesh by the change that r²SCAN shows between the two, which in a metal leaves it uncertain by 5 to 20 meV per atom."], "structure": {"cell": {"a": 6.22}, "sites": [["Mn", "8c", 0.25, 0.25, 0.25], ["V", "4a", 0, 0, 0], ["Al", "4b", 0.5, 0.5, 0.5]], "relaxed_in": "B3LYP", "starting_structure": "a calculated one from the Materials Project", "before_relaxation": {"space_group": "Fm-3m", "cell": {"a": 6.061}, "sites": [["Mn", "8c", 0.25, 0.25, 0.25], ["V", "4a", 0, 0, 0], ["Al", "4b", 0.5, 0.5, 0.5]]}}, "values": {"volume_Å3_per_atom": 15.04, "density_g_per_cm3": 5.18, "band_gap_eV": 0.0, "magnetic_order": "ferrimagnetic", "net_spin_moment_μB_per_formula_unit": 4.62, "largest_atomic_spin_moment_μB": 3.71}, "notes_on_the_results": {"notes": ["Relaxed Mn₂VAl: space group Fm-3m, 4 atoms in the primitive cell, 15.04 Å³ per atom, 5.18 g/cm³", "Neighbours: Mn has 4 V at 2.69 Å, 4 Al at 2.69 Å and 6 Mn at 3.11 Å. V has 8 Mn at 2.69 Å and 6 Al at 3.11 Å. Al has 8 Mn at 2.69 Å and 6 V at 3.11 Å.", "Formation energy: −0.372 eV per atom, from antiferromagnetic δ-Mn (space group Im-3m, not its usual form), bcc V (space group Im-3m) and fcc Al (space group Fm-3m).", "Magnetism: ferrimagnetic, with a net moment of 4.62 μB per formula unit (μ₀M = 0.894 T). Spins are opposed in all of the Mn–V pairs at 2.69 Å and in none of the Mn–Mn pairs at 3.11 Å. The moments within atomic spheres, whose radii are about 0.4 of each atom's shortest bond and so grow with it, are Mn 3.71, V −2.38, Al −0.07 μB. This order is the lowest that a search in r²SCAN found from seven collinear starts.", "r²SCAN had relaxed the crystal to 13.87 Å³ per atom.", "Band gap (B3LYP): none, so it is a metal."]}, "run_times": {"this_calculation": ["r²SCAN single point, 2 runs (spin-polarised): 14 s (4 atoms, 6×6×6 k-mesh) and 17 s (8 atoms, 256 k-points, light settings) on 4 vCPUs.", "r²SCAN relaxation (4 atoms, 9×9×9 k-mesh, spin-polarised, 7 steps): 13 s on 4 vCPUs (AMD EPYC).", "r²SCAN relaxation, 2 runs (spin-polarised): 8 s (4 atoms, 16×16×16 k-mesh, 5 steps) and 12 s (8 atoms, 392 k-points, 7 steps) on 16 vCPUs (AMD EPYC).", "r²SCAN single point, 9 runs (spin-polarised): from 5 s (4 atoms, 8×8×8 k-mesh, light settings) to 16 s (8 atoms, 256 k-points, light settings) on 4 vCPUs, summing to 85 s.", "B3LYP single point, 2 runs (4 atoms, 432 k-points, spin-polarised): 79 to 84 s each on 16 vCPUs.", "B3LYP relaxation (4 atoms, 432 k-points, spin-polarised, 6 steps): 7.2 min on 16 vCPUs (AMD EPYC).", "Together these used 2.9 vCPU-hours."]}}